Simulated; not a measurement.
{"formula": "GdBi2O4F", "space_group": "P4/mmm", "property": "magnetic ground state among collinear orders", "method": {"name": "r²SCAN", "program": "dft", "known_error": "On compounds whose moments are Gd's in our tests, it told rightly whether a magnet has a net moment or is an antiferromagnet in 74 of 88, and gave a net moment to 14 of the 68 antiferromagnets. Its competing phases and elements may have used any of our builds. Put on one zero, their energies agreed within 0.13 meV per atom in nine of ten, but about one magnetic run in fifty ended in another state."}, "notes": ["The moments are spins alone, and a site's is that within a sphere whose radius is about 0.4 of its atom's shortest bond.", "The values with spin–orbit coupling rest on a further run, with no atom moved and the spins started along c. All the others leave it out.", "The gap in r²SCAN is typically 20 to 30% too narrow, by our tests.", "With spin–orbit coupling a gap in r²SCAN is usually too narrow, so it needn't be nearer the real one than the gap without."], "caution": "Some of these results are doubtful; see the notes after them.", "values": {"magnetic_order": "antiferromagnetic", "kind_of_order_is_decided_in_this_method": true, "net_moment_μB_per_formula_unit": 0.0, "site_moments_μB": {"Gd": [6.88, -6.88]}, "with_spin_orbit": {"sizes_of_spin_moments_μB": {"Gd": 6.85}}, "without_it_on_the_same_k_points": {"sizes_of_spin_moments_μB": {"Gd": 6.88}}, "list_of_orders": [{"order": "the ground state's order (spins opposed in all of the Gd–Gd pairs at 3.83 Å and all at 8.59 Å)", "energy_meV_per_magnetic_atom": -1.1}, {"order": "spins opposed in all of the Gd–Gd pairs at 3.83 Å and none at 8.59 Å", "energy_meV_per_magnetic_atom": -1.1}, {"order": "spins opposed in half of the Gd–Gd pairs at 3.83 Å and all at 8.59 Å", "energy_meV_per_magnetic_atom": -0.9}, {"order": "spins opposed in half of the Gd–Gd pairs at 3.83 Å and none at 8.59 Å", "energy_meV_per_magnetic_atom": -0.9}, {"order": "parallel spins", "energy_meV_per_magnetic_atom": 0}]}, "structure": {"cell": {"a": 3.827, "c": 8.59}, "sites": [["Gd", "1a", 0, 0, 0], ["Bi", "2h", 0.5, 0.5, 0.2962], ["O", "4i", 0, 0.5, 0.1662], ["F", "1b", 0, 0, 0.5]], "relaxed_in": "r²SCAN", "starting_structure": "a calculated one from the Open Quantum Materials Database"}, "ground_state": {"method": "r²SCAN", "program": "dft", "energy_above_hull_meV_per_atom": 40}, "notes_on_the_results": {"notes": ["By their coarse meshes of k-points, the list's energies can be several meV off.", "Spins are opposed in all of the Gd–Gd pairs at 3.83 Å and in none at 5.41 Å. The spins form alternating (111) layers, 2.6 Å apart.", "This is the lowest state found from six collinear starts. The list's distances and energies, per Gd, are from rougher runs with fewer k-points, on the structure relaxed from parallel spins. With the full k-points, and relaxed only where that promised a gain, this state lies 1.1 meV per Gd below parallel spins. Relaxing this order promised next to no gain, so its structure is the one to which the parallel start relaxed. The list leaves out further states, from 0.0 up."]}}